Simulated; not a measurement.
{"formula": "LaBi2RuO8", "space_group": "Cmmm", "property": "optical response and colour of a metal", "method": {"name": "r²SCAN", "program": "dft", "known_error": "In our tests on 21 metals, its reflectance near 633 nm missed the measured one by 4 percentage points in the median, but by 19 to 28 in copper, TiN and AuAl₂, and in an earlier test by 38 in VN."}, "notes": ["The spectrum is that of independent particles, without local fields or spin–orbit coupling. The free electrons' damping isn't calculated, but taken as 0.1 eV. The transitions between bands are smeared by 0.1 eV, and their lifetimes, which would smooth peaks and dips, are left out.", "A reflectance is a flat surface's at normal incidence, and the colour is that of its mirror reflection in daylight. They and ε are means over polarisations. The film is free-standing and has that mean ε, and the sunlight is AM1.5G. The sphere is far smaller than the wavelength, and a value for a range is a mean over photon energy.", "The lowest plasmon is taken as the first energy at which ε₁ rises through zero with an ε₂ under 2, or under 5 if that zero is sharp. The strongest peak of energy loss can lie far higher."], "values": {"unscreened_plasma_energy_of_free_electrons_eV": 2.43, "least_unscreened_plasma_energy_over_polarisations_eV": 1.91, "polarisation_of_plasmon_and_onset": "along a", "lowest_plasmon_eV": 1.41, "interband_onset_eV": null, "width_of_clear_window_above_plasmon_eV": 0.07, "reflectance_percent": {"450 nm": 20, "550 nm": 26, "633 nm": 20, "650 nm": 19}, "permittivity_at_633_nm": {"ε1": 5.2, "ε2": 3.3}, "interband_ε2": {"0.5 eV": 11, "0.75 eV": 12, "1 eV": 6.5, "1.25 eV": 3.1, "1.5 eV": 2.0, "2 eV": 3.4, "3 eV": 2.9, "5 eV": 5.1}, "colour_CIELAB": {"L*": 57, "a*": -11, "b*": 4, "C*": 12}, "sunlight_absorbed_by_an_opaque_piece_percent": 69, "daylight_through_a_10_nm_film_percent": 58, "width_of_hyperbolic_range_eV": 0.15, "absorption_of_a_small_sphere_in_water_um2_per_um3": {"400 to 700 nm": 14, "700 to 1350 nm": 15}, "mean_interband_ε2_from_800_to_2500_nm": 6.8}, "structure": {"cell": {"a": 7.176, "b": 7.493, "c": 6.843}, "sites": [["La", "2a", 0, 0, 0], ["Bi", "4l", 0, 0.5, 0.2529], ["Ru", "2d", 0, 0, 0.5], ["O", "4i", 0, 0.3238, 0], ["O", "4j", 0, 0.2388, 0.5], ["O", "8o", 0.1857, 0, 0.2883]], "relaxed_in": "r²SCAN", "starting_structure": "a calculated one from the Alexandria database"}, "ground_state": {"method": "r²SCAN", "program": "dft", "energy_above_hull_meV_per_atom": 142, "magnetic_order": "none"}, "notes_on_the_results": {"notes": ["The free electrons' plasma energy is 2.43 eV (3.2 along a, 1.9 along b and 2.0 along c). The plasmon is given for light polarised along a, where the crystal conducts best. With the transitions between bands, the lowest plasmon lies at 1.41 eV, where that polarisation's ε₁ rises through zero and ε₂, with the free electrons' part, is 1.3. By axis, the lowest plasmons are: 1.41 eV along a, 3.34 eV (a zero at 0.40 eV is too damped) along b and 1.04 eV along c.", "Up to 8 eV, the mean ε₂ of the transitions between bands has local peaks of 6.9 at 2.5 eV and 5.7 at 5.5 eV. For light polarised along a, the ε₂ of the transitions between bands is already over 1 at 0.3 eV, the lowest energy that is looked at, so no onset is given. It stays under 1 from the plasmon up to 1.47 eV, which is a clear window of 0.07 eV, less than the transitions are smeared by.", "At 633 nm, depending on the polarisation, it reflects 15% along a, 23% along b and 23% along c, a contrast of 8 points.", "Between 0.5 and 5 eV, a small sphere of it in water absorbs with its most prominent peak at 1.17 eV, where its cross-section for each volume is 27 μm² per μm³ and ε is −3.2 + 1.9i for the polarisation that absorbs most. The sphere's plasmon needs ε₁ near −3.5 and a small ε₂.", "From 1.12 eV to 1.27 eV the crystal is hyperbolic: ε₁ is negative for one polarisation and positive for another, and in both larger in size than ε₂. The loss matters least at 1.17 eV, where ε is −3.2 + 1.9i along a, −4.6 + 10i along b and 2.2 + 1.4i along c. Its lower end is set by the positive ε₁, and just beyond it ε is 1.3 + 1.4i along c. Its upper end is set by the negative ε₁, and just beyond it ε is −1.6 + 1.6i along a.", "Correlation, which makes the electrons of a narrow d band heavier, is left out, so the real plasma energies are probably lower. r²SCAN misplaces the f levels of La, so the transitions from or to them are unreliable."]}, "run_times": {"this_property": ["r²SCAN single point with independent-particle optics (12 atoms, 360 k-points, 180-point k-mesh for the optics, 127 bands, k·p interpolation between the k-points): 83 s on 4 vCPUs (AMD EPYC)."]}}